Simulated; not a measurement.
{"formula": "Na2AgNpS4", "space_group": "P2/m", "property": "relaxed structure and formation energy", "method": {"name": "r²SCAN", "program": "dft", "known_error": "On compounds of Pa to Cm in our tests, with or without rVV10, it missed over 50 measured formation enthalpies by 0.07 to 0.08 eV per atom and 147 volumes by 2.2% on average."}, "notes": ["A learned potential took the relaxation's first steps, and DFT finished it. No distortion of lower symmetry was looked for, except any that an order of spins or orbitals brings, so the crystal may be unstable against one.", "The values with spin–orbit coupling rest on a further run, with no atom moved and the spins started along c. All the others leave it out. With Pa to Cm we haven't tested the coupling's effect on the formation energy against measurement, and it can differ much between functionals and between programs.", "The hull is built from a list of measured and predicted phases of these elements, in the same method. Most of those were relaxed by a learned potential and then loosely by DFT, which in a few left the potential's cell as it was.", "In our tests the cohesive energies of 22 transition metals missed by 0.4 eV per atom on average, and a compound carries its elements' errors in proportion.", "In our tests the cohesive energies of Th to Cm missed by up to 1 eV per atom.", "A label such as Na1 counts that element's sites, in the structure's order.", "The formation energy is relative to bcc Na, fcc Ag, α-Np and orthorhombic S₈.", "Our list of phases has no other structure of this formula, so none was compared.", "A partly filled 5f shell has several states in r²SCAN, and a calculation can end in one that is up to 0.1 eV per atom above the lowest, with another gap and another ranking of the magnetic orders.", "The moments on neptunium are the spins alone, without the orbital moment, which opposes the spin and is usually as large or larger. The real moments on neptunium, and their order, may be quite different, or they may vanish.", "Neptunium has no stable isotope, so this crystal is radioactive.", "r²SCAN can give a metal moments that are too large, or that the real one lacks, and can choose the wrong order."], "caution": "Some of these results are doubtful; see the notes after them.", "values": {"formation_energy_eV_per_atom": -1.258, "energy_above_hull_meV_per_atom": 77, "cohesive_energy_eV_per_atom": 3.91, "band_gap_eV": 0.0, "states_at_fermi_level_per_eV_per_atom": 0.19, "unenhanced_sommerfeld_coefficient_mJ_per_K2_per_mol_of_atoms": 0.46, "density_g_per_cm3": 4.97, "volume_Å3_per_atom": 21.67, "magnetic_order": "antiferromagnetic", "kind_of_order_is_decided_in_this_method": false, "net_moment_μB_per_formula_unit": 0.0, "formation_energy_with_spin_orbit_eV_per_atom": -1.256, "band_gap_with_spin_orbit_eV": 0.0, "states_at_fermi_level_with_spin_orbit_per_eV_per_atom": 0.2, "dimensions_of_bonding": 3, "is_polar": false, "nearest_neighbours_Å": {"Ag–S": 2.6, "Np–S": 2.6, "Na–S": 2.85}, "neighbours": {"Na1": "6 S (2 at 2.85 and 4 at 2.93 Å) [NaS₆ octahedron, angles 83 to 97°]", "Na2": "6 S (2 at 2.85 and 4 at 2.88 Å) [NaS₆ octahedron, angles 82 to 98°]", "Ag": "6 S (2 at 2.60 and 4 at 2.78 Å) [AgS₆ octahedron]", "Np": "6 S (2 at 2.60 and 4 at 2.74 Å) [NpS₆ octahedron, angles 86 to 94°]", "S1": "1 Np at 2.60 Å, 2 Ag at 2.78 Å and 3 Na (1 at 2.85 and 2 at 2.88 Å)", "S2": "1 Ag at 2.60 Å, 2 Np at 2.74 Å and 3 Na (1 at 2.85 and 2 at 2.93 Å)"}, "shortest_distances_of_other_pairs_Å": {"Na–Na": 3.8, "Ag–Np": 3.8, "Na–Ag": 3.98, "Na–Np": 3.98}, "lowest_mixture_of_other_formulas": [{"formula": "Na2NpS3", "space_group": "C2/m", "share_of_atoms": 0.75, "formation_energy_eV_per_atom": -1.746, "structure_is_by_analogy": true}, {"formula": "AgS2", "space_group": "Pa-3", "share_of_atoms": 0.125, "formation_energy_eV_per_atom": -0.08, "structure_is_by_analogy": true}, {"formula": "Ag2S", "space_group": "Cmcm", "share_of_atoms": 0.125, "formation_energy_eV_per_atom": -0.125, "structure_is_from": "the Materials Project"}], "energy_above_that_mixture_meV_per_atom": 77}, "structure": {"cell": {"a": 6.443, "b": 4.013, "c": 7.041, "beta": 107.75}, "sites": [["Na", "1a", 0, 0, 0], ["Na", "1e", 0.5, 0.5, 0], ["Ag", "1f", 0, 0.5, 0.5], ["Np", "1g", 0.5, 0, 0.5], ["S", "2m", 0.253, 0, 0.7318], ["S", "2n", 0.2554, 0.5, 0.276]], "relaxed_in": "r²SCAN", "before_relaxation": {"source": "a calculated one from the Alexandria database", "space_group": "P2/m", "cell": {"a": 6.464, "b": 4.015, "c": 7.058, "beta": 107.91}, "sites": [["Na", "1a", 0, 0, 0], ["Na", "1e", 0.5, 0.5, 0], ["Ag", "1f", 0, 0.5, 0.5], ["Np", "1g", 0.5, 0, 0.5], ["S", "2m", 0.2633, 0, 0.7303], ["S", "2n", 0.2668, 0.5, 0.2784]]}}, "notes_on_the_results": {"notes": ["The states at the Fermi level are averaged over about 0.1 eV. Its bands overlap so little that this average may be what gives it most of them, so they and the Sommerfeld coefficient are only rough.", "Through its 6 S, Na1 shares edges with 6 Na, 4 Ag and 2 Np, and corners with 6 Np. Through its 6 S, Na2 shares edges with 6 Na, 2 Ag and 4 Np, and corners with 6 Ag. Through its 6 S, Ag shares edges with 6 Na, 2 Ag and 4 Np, and corners with 6 Na. Through its 6 S, Np shares edges with 6 Na, 4 Ag and 2 Np, and corners with 6 Na.", "The magnetic order is undecided, since the lowest states are too close to rank with confidence.", "It has no gap, as the valence and conduction bands overlap, by at least 0.18 eV. r²SCAN puts the filled 5f levels of neptunium too high and the empty ones too low, which can close a gap.", "With spin–orbit coupling it has no gap, as the valence and conduction bands overlap by at least 0.11 eV. Without it there is none, as they overlap by at least 0.18 eV. The two overlaps come from different k-points, so a change in them needn't all be the coupling's.", "Its bands, in r²SCAN, touch or overlap only slightly, and that functional can close a real gap."]}, "run_times": {"relaxation_and_ground_state": ["The learned potential PET-OMat, first guess at the structure, which DFT may not use (8 atoms): 6 s on 4 vCPUs (AMD EPYC).", "r²SCAN single point, 2 runs (8 atoms): 63 s (54 k-points, spin-polarised) and 82 s (240 k-points, light settings) on 4 vCPUs (Intel Xeon).", "r²SCAN single point, 15 runs (spin-polarised): from 22 s (16 atoms, 144 k-points, light settings) to 5.5 min (32 atoms, 70 k-points, light settings) on 16 vCPUs, summing to 22 min.", "r²SCAN relaxation (8 atoms, 240 k-points, spin-polarised, 10 steps): 3.1 min on 16 vCPUs (Intel Xeon).", "r²SCAN single point with band energies, 3 runs (16 atoms, 240 k-points, spin-polarised): from 83 s (bands at 26 k-points) to 3.0 min (bands at 189 k-points) on 16 vCPUs, summing to 5.8 min.", "r²SCAN single point with density of states (16 atoms, 70 k-points, 560-point k-mesh for the density of states, spin-polarised): 53 s on 16 vCPUs (Intel Xeon).", "r²SCAN+SOC single point with density of states (16 atoms, 70 k-points, 560-point k-mesh for the density of states): 14 min on 32 vCPUs (Intel Xeon).", "r²SCAN+SOC single point with band energies (16 atoms, 70 k-points, bands at 12 k-points): 24 min on 16 vCPUs (Intel Xeon).", "Together these used 23 vCPU-hours."]}}